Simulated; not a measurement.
{"formula": "BaSr2In6O12", "space_group": "P-6", "property": "orbital make-up of the electronic states", "method": {"name": "r²SCAN, with Löwdin's projections of the states", "program": "our DFT code", "known_error": "In our tests on 61 crystals, our DFT code and VASP agreed within 0.05 eV on a centre and 1 point on a share nine times in ten, but another choice of orbitals often changes a share by 10 to 60% of itself, and typically moves a centre by 0.1 eV, or by 0.3 for an early metal's d and 0.7 for a metal's p."}, "notes": ["Our DFT code projects the states on free atoms' orbitals, made orthogonal by Löwdin's method, and our own script averages over energy, so counts and shares are approximate.", "A shell's centre is the mean energy of the middle 80% of its filled states, over all its element's atoms, and its marks are the means around their 10% and 90% points. Its count includes its share of the bonds, so a formally empty shell has one too.", "What a shell has below the lowest energy that is counted, as in the 2s bands of N, O and F, is left out, so its count can be short.", "Energies are from the valence-band top, and states are counted down to −12 eV, or −17 for Ba 5p and In 5s. A shell may have gaps between its marks, so its centre is a mean and needn't be a level. Weight in a distant band can pull a mark far out, and the centre too.", "The shares of the highest filled and the lowest empty state are means over any states that are degenerate with them. Those within 0.3 eV can differ, since a flatter band nearby can outweigh that state.", "The empty d shells of Ba and Sr are projected on for the shares, and not for the counts.", "The d shells of Ba and Sr are wide enough to take in part of the neighbours' states, so their weight in the filled states can be too high.", "These states are calculated without spin–orbit coupling, which would split Ba 5p and In 5p.", "The remaining notes are on the crystal's structure and ground state.", "The gap in r²SCAN is typically 20 to 30% too narrow, by our tests."], "caution": "Some of these results are doubtful; see the notes after them.", "structure": {"cell": {"a": 9.996, "c": 3.313}, "sites": [["Ba", "1a", 0, 0, 0], ["Sr", "1c", "1/3", "2/3", 0], ["Sr", "1f", "2/3", "1/3", 0.5], ["In", "3j", 0.0016, 0.3506, 0], ["In", "3k", 0.3494, 0.3487, 0.5], ["O", "3j", 0.115, 0.8035, 0], ["O", "3j", 0.5223, 0.3969, 0], ["O", "3k", 0.1215, 0.52, 0.5], ["O", "3k", 0.2873, 0.104, 0.5]], "relaxed_in": "r²SCAN", "starting_structure": "a calculated one from the Alexandria database"}, "values": {"filled_shells": {"Ba 5p": {"electrons_per_atom": 5.9, "centre_eV": -11.13, "lower_mark_eV": -12.4, "upper_mark_eV": -10.4}, "In 5s": {"electrons_per_atom": 0.6, "centre_eV": -4.26, "lower_mark_eV": -4.8, "upper_mark_eV": -3.0}, "In 5p": {"electrons_per_atom": 0.8, "centre_eV": -2.42, "lower_mark_eV": -3.8, "upper_mark_eV": -1.2}, "O 2p": {"electrons_per_atom": 5.0, "centre_eV": -1.48, "lower_mark_eV": -3.8, "upper_mark_eV": -0.2}}, "shares_within_0.3_eV_of_the_valence_band_top_percent": {"O 2p": 93, "Sr 4d": 2, "the rest": 4}, "shares_within_0.3_eV_of_the_conduction_band_bottom_percent": {"In 5s": 32, "O 2p": 12, "In 5p": 3, "the rest": 52}, "shares_of_the_highest_filled_state_percent": {"O 2p": 94, "Sr 4d": 1, "the rest": 5}, "shares_of_the_lowest_empty_state_percent": {"In 5s": 33, "O 2p": 8, "In 5p": 2, "the rest": 57}}, "ground_state": {"method": "r²SCAN", "program": "our DFT code", "energy_above_hull_meV_per_atom": 18, "magnetic_order": "none"}, "notes_on_the_results": {"notes": ["The highest energy at which Ba 5p holds most of the states is −10.33 eV, and the next band begins 5.20 eV above that.", "The rest of the states lies in shells that aren't named, such as most elements' outer s, or in no orbital, as between the atoms. At the conduction-band bottom it is so large that the named shells are a poor description. Most metals' empty p shells aren't projected on, so their neighbours' counts and shares take in part of that weight."]}, "run_times": {"this_property": ["Our DFT code, r²SCAN single point with density of states, 2 runs (21 atoms, 72 k-points, 833-point k-mesh for the density of states): 42 to 44 s each on 16 vCPUs (AMD EPYC).", "Of these, the runs added for the analysis of the shells (methods run: r²SCAN) used 12 vCPU-minutes.", "Of these, the runs added for the analysis of the band edges (methods run: r²SCAN) used 11 vCPU-minutes.", "A calculation may also rest on runs that weren't added for it."]}}